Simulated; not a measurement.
{"material": "A free film of monoclinic (P2₁/c) Hf0.5Zr0.5O2 with (-111) faces, 5 layers of cations thick, in a 1×2 cell, at its crystal's own lattice, bare", "series": ["A free film of monoclinic (P2₁/c) Hf0.5Zr0.5O2 with (-111) faces, 5 layers of cations thick, at its crystal's own lattice, bare. What changes is the cell, in which a larger one allows more reconstructions.", "A free film of a compound in the phase monoclinic (P2₁/c) with (-111) faces, 5 layers of cations thick, in a 1×2 cell, at its crystal's own lattice, bare. What changes is the compound."], "method": "Plane-wave PAW DFT in VASP 6.6.1, with static nuclei and a 600 eV cutoff, on a neutral periodic film of Zr20Hf20O80 with 14 Å of vacuum and a dipole correction. It was cut from the crystal's r²SCAN+rVV10 structure (indexed on a cell of 5.107, 5.209 and 5.268 Å at 90.0°, 99.2° and 90.0°), with a face of 6.726 × 14.590 Å at 63.6°. Hf and Zr fill alternate planes, which cross the film. Energies are on a 1×1 k-mesh that is shifted off Γ. Levels are on a 2×1 one with Γ, which can miss a band's edge, and so are HSE06's energies, as differences from r²SCAN+rVV10's. One-shot HSE06 is HSE06's energy and levels on r²SCAN+rVV10's orbitals, without self-consistency. There is no vibrational energy, substrate or electrode. The learned potential PET-MAD, with an electrostatic term of ours, relaxed 814 arrangements of a face on 1 cut between the layers of cations, with the inside held, and then 14 whole films. With its steps, r²SCAN+rVV10 relaxed 1 structure. No larger cell was searched, and no other phase unless the film fell into it. Every atom was free, with no symmetry. The other functionals' values are single points on that structure and on its crystal's. By our own marks, a film keeps its phase if at most a twentieth of its middle layers' bonds break, as few are new, and as vectors they lie within 0.42 Å of the crystal's on average. A bond that moves by over 1.2 Å counts as broken.", "known_errors": ["r²SCAN+rVV10's bare surface energies, as means over Wulff shapes, against 17 measured on oxides, nearly all by calorimetry on powders: 28% off on average (our mark is 25%), and 7 are too large in size; the changes between them are 79% off (mark 50%), and 37 of 49 go the right way. This missed our marks. The measurements disagree too: monoclinic ZrO2 has 3.45 J/m² by its heat of solution (Radha et al., 2009), and 1.93 by that of adsorbing water (Drazin and Castro, 2015).", "r²SCAN+rVV10's shifts of the outer atoms, against 18 from diffraction on TiO2, Al2O3, MgO and ZnO: 64% off on average (our mark is 40%), and 12 are too large in size; 16 of 18 have the right sign. This missed our marks.", "The crystals' ionisation energies in HSE06, one-shot or self-consistent, against 9 from photoemission on oxides and GaN: 7% off on average (our mark is 10%), and 3 are too large in size; the changes between them are 71% off (mark 50%), and 24 of 27 go the right way. This missed our marks.", "A search with twice the effort, from another seed, found a lower form, by over 0.02 J/m², in 0 of 40 bare films that keep their phase. The largest gain was 0.00 J/m², or 0% of their mean surface energy.", "The records give the forms so found, but a film with no such start may have missed as much.", "In PBEsol, Quantum ESPRESSO's energies for each area differ from VASP's by 1.1% on average, in 82 of our bare films.", "On average over the 306 of our bare Hf0.5Zr0.5O2 films that had both, one-shot HSE06 differs from self-consistent HSE06 by 0.2% in the energy for each area, +0.05 eV (+0.6%) in the ionisation energy and +0.13 eV (+2.4%) in the gap."], "thickness_at_the_crystal's_density_nm": 1.57, "r²SCAN+rVV10_phase": "Of the 100 bonds that its middle has as cut, it has broken 0, and it has made 0 new. As vectors they lie 0.03 Å from the crystal's. The coordination there is 6.7. So it keeps its phase.", "energies": {"about": "The film's energy over that of its crystal, for the area of its two faces, so it's their mean.", "surface_energy_J_per_m2": {"r²SCAN+rVV10": 1.428, "r²SCAN": 1.196, "PBEsol": 1.127, "LDA": 1.341, "one-shot HSE06": 1.08, "spread_as_percent_of_the_main_value": 24}, "the_compound's_usual_phase": "monoclinic (P2₁/c)", "the_film's_energy_over_that_phase's_crystal_meV_per_cation": {"r²SCAN+rVV10": 392.0, "r²SCAN": 328.3, "PBEsol": 309.1, "LDA": 368.1, "one-shot HSE06": 296.3}}, "r²SCAN+rVV10_stress": {"about": "The film's stress beyond its crystal's, as the mean of its two faces. It's positive where a face would shrink, and x is along the cell's first axis.", "surface_stress_N_per_m": {"xx": 3.76, "yy": 2.26, "xy": 0.12}}, "levels_eV": {"the_top's_vacuum_over_the_bottom's": {"r²SCAN+rVV10": 0.0, "r²SCAN": 0.0, "PBEsol": 0.0, "LDA": 0.0}, "about_the_edges": "Against the vacuum beside each face. The film's own edges are its last filled and first empty levels, wherever in the film they lie. The crystal's edges are those of the bulk, placed by the mean potential at the middle layers' cations, so they leave out surface states and confinement.", "the_film's_own_edges": {"r²SCAN+rVV10": {"top": {"ionisation_energy": 6.83, "electron_affinity": 2.85}, "bottom": {"ionisation_energy": 6.84, "electron_affinity": 2.85}, "gap": 3.98}, "one-shot HSE06": {"top": {"ionisation_energy": 7.58, "electron_affinity": 2.4}, "bottom": {"ionisation_energy": 7.59, "electron_affinity": 2.4}, "gap": 5.18}}, "the_crystal's_edges": {"r²SCAN+rVV10": {"top": {"ionisation_energy": 7.21, "electron_affinity": 2.94}, "bottom": {"ionisation_energy": 7.21, "electron_affinity": 2.95}, "gap": 4.27}, "one-shot HSE06": {"top": {"ionisation_energy": 7.94, "electron_affinity": 2.5}, "bottom": {"ionisation_energy": 7.95, "electron_affinity": 2.5}, "gap": 5.45}}}, "r²SCAN+rVV10_structure": {"about": "Coordinations are Hoppe's effective ones, with their weighted bond lengths. An anion's charge is Bader's, with its hydrogens'. A face's anions are those down to 1.2 Å under its outer layer of cations.", "space_group_within_0.05_A": "P1", "its_cut_leaves_two_like_faces": true, "the_crystal": {"coordination": 6.7, "bond_A": 2.134, "bader_charge_e": 2.67, "anions": ["8 O on 3 cations at 2.09 Å, -1.31 e", "8 O on 4 cations at 2.20 Å, -1.36 e"]}, "layers_of_cations_from_the_top": {"coordination": [5.8, 6.8, 6.7, 6.8, 5.8], "bond_A": [2.114, 2.135, 2.133, 2.134, 2.115], "bader_charge_e": [2.63, 2.67, 2.67, 2.67, 2.63]}, "spacings_between_them_A": [3.166, 3.152, 3.151, 3.159], "their_changes_from_the_crystal's_percent": [0.6, 0.2, 0.1, 0.4], "each_face's_anions_and_any_foreign_ones_inside": {"top": ["2 O on 2 cations at 1.97 Å, -1.21 e", "8 O on 3 cations at 2.14 Å, -1.33 e", "4 O on 4 cations at 2.19 Å, -1.36 e"], "bottom": ["2 O on 2 cations at 1.98 Å, -1.21 e", "8 O on 3 cations at 2.14 Å, -1.33 e", "4 O on 4 cations at 2.19 Å, -1.36 e"]}, "cell_A": [[6.726, 0.0, 0.0], [6.477, 13.073, 0.0], [0.0, 0.0, 29.1]], "fractional_positions": {"O": "0.7737 0.6099 0.7592; 0.7737 0.1099 0.7592; 0.1563 0.6761 0.7444; 0.1563 0.1761 0.7444; 0.6823 0.4342 0.7406; 0.6823 0.9342 0.7406; 0.3918 0.7645 0.7268; 0.3918 0.2645 0.7268; 0.1242 0.4465 0.7199; 0.1242 0.9465 0.7199; 0.7957 0.7701 0.6925; 0.7957 0.2701 0.6925; 0.3517 0.5320 0.6852; 0.3517 0.0320 0.6852; 0.7035 0.5950 0.6732; 0.7035 0.0950 0.6732; 0.0918 0.8026 0.6518; 0.0918 0.3026 0.6518; 0.4531 0.8590 0.6389; 0.4531 0.3590 0.6389; 0.0038 0.6221 0.6308; 0.0038 0.1221 0.6308; 0.6949 0.9442 0.6148; 0.6949 0.4442 0.6148; 0.4162 0.6335 0.5997; 0.4162 0.1335 0.5997; 0.0977 0.9567 0.5854; 0.0977 0.4567 0.5854; 0.6566 0.7201 0.5785; 0.6566 0.2201 0.5785; 0.0172 0.7783 0.5657; 0.0172 0.2783 0.5657; 0.3984 0.9802 0.5423; 0.3984 0.4802 0.5423; 0.7572 0.0441 0.5298; 0.7572 0.5441 0.5298; 0.3128 0.8064 0.5223; 0.3128 0.3064 0.5223; 0.9996 0.1291 0.5070; 0.9996 0.6291 0.5070; 0.7234 0.8160 0.4917; 0.7234 0.3160 0.4917; 0.4016 0.1413 0.4772; 0.4016 0.6413 0.4772; 0.9635 0.9024 0.4704; 0.9635 0.4024 0.4704; 0.3179 0.9642 0.4568; 0.3179 0.4642 0.4568; 0.7015 0.1647 0.4338; 0.7015 0.6647 0.4338; 0.0643 0.2264 0.4218; 0.0643 0.7264 0.4218; 0.6167 0.9907 0.4140; 0.6167 0.4907 0.4140; 0.3074 0.3117 0.3994; 0.3074 0.8117 0.3994; 0.0278 0.0005 0.3834; 0.0278 0.5005 0.3834; 0.7102 0.8251 0.3688; 0.7102 0.3251 0.3688; 0.2680 0.0872 0.3613; 0.2680 0.5872 0.3613; 0.6237 0.1430 0.3479; 0.6237 0.6430 0.3479; 0.0170 0.3457 0.3264; 0.0170 0.8457 0.3264; 0.3688 0.4134 0.3145; 0.3688 0.9134 0.3145; 0.9207 0.1764 0.3075; 0.9207 0.6764 0.3075; 0.6028 0.4968 0.2820; 0.6028 0.9968 0.2820; 0.3347 0.1772 0.2704; 0.3347 0.6772 0.2704; 0.0265 0.5135 0.2597; 0.0265 0.0135 0.2597; 0.5672 0.2683 0.2561; 0.5671 0.7683 0.2561; 0.9423 0.3332 0.2408; 0.9423 0.8332 0.2408", "Hf": "0.5181 0.6032 0.7279; 0.5181 0.1032 0.7279; 0.4734 0.3800 0.7092; 0.4734 0.8800 0.7092; 0.8154 0.7881 0.6201; 0.8154 0.2881 0.6201; 0.7720 0.5644 0.6049; 0.7720 0.0644 0.6049; 0.1183 0.9741 0.5114; 0.1183 0.4741 0.5114; 0.0761 0.7490 0.4969; 0.0761 0.2490 0.4969; 0.4215 0.1573 0.4039; 0.4215 0.6573 0.4039; 0.3849 0.9302 0.3877; 0.3849 0.4302 0.3877; 0.7333 0.3401 0.2906; 0.7333 0.8401 0.2906; 0.6859 0.1194 0.2808; 0.6859 0.6194 0.2808", "Zr": "0.0345 0.8255 0.7197; 0.0345 0.3255 0.7197; 0.9811 0.6050 0.7107; 0.9811 0.1050 0.7107; 0.3323 0.0168 0.6118; 0.3323 0.5168 0.6118; 0.2965 0.7891 0.5958; 0.2965 0.2891 0.5958; 0.6425 0.6976 0.5027; 0.6425 0.1976 0.5027; 0.5994 0.9724 0.4882; 0.5994 0.4724 0.4882; 0.9470 0.3821 0.3945; 0.9470 0.8821 0.3945; 0.9040 0.6580 0.3800; 0.9040 0.1580 0.3800; 0.2455 0.5653 0.2899; 0.2455 0.0653 0.2899; 0.1970 0.3405 0.2705; 0.1970 0.8405 0.2705"}}, "run_times": ["a crystal's r²SCAN+rVV10 relaxation in VASP, with steps from PET-MAD (12 atoms): 255 s on 16 vCPUs (AMD EPYC).", "a search of the faces with the learned potential PET-MAD, 4 runs (60 to 120 atoms): 226 to 1,470 s each on 16 vCPUs (AMD EPYC, Intel Xeon).", "a film's r²SCAN+rVV10 relaxation in VASP, with steps from PET-MAD (60 atoms): 659 s on 16 vCPUs (AMD EPYC).", "a film's r²SCAN+rVV10 relaxation in VASP, with steps from PET-MAD (120 atoms): 1,047 s on 32 vCPUs (Intel Xeon).", "relaxations with the learned potential PET-MAD (60 atoms): 37 s on 8 vCPUs (Intel Xeon).", "a film's single points in VASP, in r²SCAN+rVV10, r²SCAN, PBEsol and the LDA, with Bader's charges by critic2 (120 atoms): 3,189 s on 32 vCPUs (AMD EPYC).", "a film's one-shot HSE06 single point in VASP, after one in r²SCAN+rVV10 (120 atoms): 2,012 s on 32 vCPUs (AMD EPYC).", "a crystal's single points in VASP, in r²SCAN+rVV10, r²SCAN, PBEsol and the LDA, with Bader's charges by critic2 (24 atoms): 295 s on 8 vCPUs (AMD EPYC).", "a crystal's one-shot HSE06 single point in VASP, after one in r²SCAN+rVV10 (24 atoms): 221 s on 16 vCPUs (AMD EPYC).", "a crystal's single points in VASP, in r²SCAN+rVV10, r²SCAN, PBEsol and the LDA, with Bader's charges by critic2 (12 atoms): 322 s on 16 vCPUs (AMD EPYC).", "a crystal's one-shot HSE06 single point in VASP, after one in r²SCAN+rVV10 (12 atoms): 210 s on 8 vCPUs (AMD EPYC)."]}